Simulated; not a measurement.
{"formula": "Mg3HgS4", "space_group": "Pmn2_1", "property": "doping limits", "method": {"name": "r²SCAN supercells of the charged native defects, at one k-point, corrected for their size, and set against HSE06's band edges", "program": "VASP 6.6.1, with our DFT code for the band edges and the permittivity, and pydefect 0.10.1 for the correction", "known_error": "Where two crystals' limits differed by 0.75 eV or more, the one with the lower value had reached the higher measured carrier density in 26 of 26 p-type pairs, mostly against three oxides, and 36 of 47 n-type ones, and in wide gaps the limits can be too hopeful by 0.7 eV or more."}, "notes": ["The limits are from vacancies of Mg, Hg and S; interstitial Mg, Hg and S; the antisites S on Mg, S on Hg, Mg on S and Hg on S. Net charges are in brackets, with any spin. With its electrons paired, each is taken at its usual charges, or, if it has none, at growing charges of both signs, up to one that is too great for it, and beyond 4 only as far as its ions' full charges lead. Unpaired electrons are tried where one of those states has a level for them. A listed state needn't be the defect's stable one anywhere in the gap, and at a high charge may include carriers that the host traps beside it. The supercell has 48 atoms, and its images lie 9.6 Å apart. There, at one mean-value k-point, away from Γ, VASP relaxed 102 defect structures with PBEsol, and then, with r²SCAN, each defect's best at each charge that it held. A relaxation stops, often at its first step in the second functional, once it is predicted to gain under 4 meV more in the first or 8 meV in the second, and that gain is counted. One that runs out of steps may have up to 50 meV left. The size correction (after Kumagai and Oba) uses a static permittivity of 8.0 to 8.7 by axis.", "A limit is the Fermi level at which the first of these native defects costs nothing, and says nothing of whether a dopant dissolves or is shallow.", "The remaining notes are on the crystal's structure and ground state.", "The gap in r²SCAN is typically 20 to 30% too narrow, by our tests."], "structure": {"cell": {"a": 8.114, "b": 7.025, "c": 6.585}, "sites": [["Mg", "2a", 0, 0.1684, 0], ["Mg", "4b", 0.2501, 0.6662, 0.0005], ["Hg", "2a", 0, 0.8333, 0.4975], ["S", "2a", 0, 0.1791, 0.6277], ["S", "2a", 0, 0.8351, 0.1064], ["S", "4b", 0.2413, 0.3389, 0.1282]], "relaxed_in": "r²SCAN", "starting_structure": "a calculated one from the Alexandria database"}, "values": {"host_band_gap_eV": 3.22, "p_type_limit_above_valence_band_eV": 0.54, "n_type_limit_below_conduction_band_eV": 0.21, "growth_for_these_limits": "the best for each doping"}, "ground_state": {"method": "r²SCAN", "program": "our DFT code", "energy_above_hull_meV_per_atom": 29, "magnetic_order": "none"}, "notes_on_the_results": {"notes": ["Aligned by the mean electrostatic potential, HSE06's valence-band top lies 0.41 eV below r²SCAN's, and its conduction-band bottom 0.14 eV above r²SCAN's, whose gap is 2.67 eV with the supercell's settings. These values leave out spin–orbit coupling, which hardly changes the ground state's gap. The chemical potentials are bounded by the crystal's competing phases, calculated in our DFT code with r²SCAN at 0 K. Any lower form of its own formula is ignored. These energies put the crystal 29 meV per atom above its competing phases of other formulas, which is within the functional's error, so it is taken as level with them, which narrows the chemical potentials' range or fixes them.", "p-type limit: 0.54 eV, counted from the valence-band top into the gap. With the Fermi level there, interstitial Hg (2+) costs nothing. This is with chemical potentials, counted from the elements at 0 K, of −3.35 eV for Mg, −0.48 eV for Hg and 0.00 eV for S, in equilibrium with elemental S, solid HgS from the Materials Project and solid MgS from the Materials Project.", "In that growth, with the Fermi level at the valence-band top, the formation energies, in the order in which the donors would pin it, are −1.08 eV for interstitial Hg (2+), −0.85 eV for interstitial Mg (2+), −0.39 eV for the S vacancy (2+), −0.22 eV for Hg on S (2+), −0.16 eV for S on Mg (2+), −0.10 eV for S on Mg (3+, spin 1/2), 0.49 eV for S on Mg (4+), 0.49 eV for Hg on S (4+), 0.79 eV for Mg on S (4+), 1.09 eV for S on Hg (3+, spin 1/2), 1.13 eV for Mg on S (3+, spin 1/2), 0.98 eV for S on Hg (2+), 2.15 eV for S on Hg (4+), 1.14 eV for Mg on S (2+), 1.84 eV for Hg on S (3+, spin 1/2), 0.92 eV for S on Mg (+, spin 1/2), 1.05 eV for interstitial Hg (+, spin 1/2), 1.26 eV for S on Hg (+, spin 1/2), 1.66 eV for the S vacancy (+, spin 1/2), 1.68 eV for interstitial Mg (+, spin 1/2) and 2.02 eV for Hg on S (+, spin 1/2). Where a defect costs more at a greater charge, by these energies it never takes that charge with the Fermi level in the gap. For a lower form of Mg on S (4+) and a lower form of Hg on S (4+) there is only a rough estimate from PBEsol, by which each would pin the Fermi level later. Interstitial Hg (2+) has 2 S at 2.33 Å, and one Hg atom has moved 1.4 Å away from it.", "n-type limit: 0.21 eV, counted from the conduction-band bottom into the gap. With the Fermi level there, the Mg vacancy (2−) costs nothing. This is with chemical potentials, counted from the elements at 0 K, of −2.87 eV for Mg, 0.00 eV for Hg and −0.48 eV for S, in equilibrium with elemental Hg, solid HgS from the Materials Project and solid MgS from the Materials Project.", "In that growth, with the Fermi level at the conduction-band bottom, the formation energies, in the order in which the acceptors would pin it, are −0.42 eV for the Mg vacancy (2−), −0.26 eV for the Hg vacancy (2−), 0.93 eV for S on Mg (2−), 0.97 eV for interstitial S (2−), 3.43 eV for Hg on S (4−), 3.15 eV for Hg on S (3−, spin 1/2), 1.41 eV for the Mg vacancy (−, spin 1/2), 2.89 eV for Hg on S (2−), 1.53 eV for the Hg vacancy (−, spin 1/2), 3.07 eV for the S vacancy (2−), 1.87 eV for interstitial S (−, spin 1/2), 2.12 eV for S on Mg (−, spin 1/2), 5.53 eV for Mg on S (2−), 3.68 eV for Hg on S (−, spin 1/2) and 5.19 eV for Mg on S (−, spin 1/2). Where a defect costs more at a greater charge, by these energies it never takes that charge with the Fermi level in the gap. For S on Mg (4−), a lower form of Mg on S (2−), Mg on S (4−) and a lower form of Hg on S (4−) there is only a rough estimate from PBEsol, by which each would pin the Fermi level later. Around the Mg vacancy (2−), its 4 nearest S (at first 2.45 Å away) move about 0.05 Å inwards.", "HSE06 often falls short in a gap this wide. DD-RSH-CAM, a hybrid whose exact exchange follows the crystal's screening in r²SCAN, puts the band edges 4.1 eV apart, by our DFT code and without spin–orbit coupling. With its edges in place of HSE06's, the same defects would give a p-type limit of 1.05 eV and an n-type limit of 0.54 eV. In our tests on four oxides and nitrides, published n-type limits lay within about 0.2 eV of DD-RSH-CAM's, and three p-type ones between the two hybrids'.", "The S vacancy (−) is left out, since it doesn't hold that charge here, and gives electrons to the conduction band or to distant atoms. Whether a defect holds a charge was tested only in PBEsol or r²SCAN, so a state that is left out might be held with the Fermi level between r²SCAN's band edge and HSE06's."]}, "run_times": {"this_property": ["Our DFT code, r²SCAN single point (16 atoms, 36 k-points): 15 s on 4 vCPUs (AMD EPYC).", "Our DFT code, HSE06 single point (16 atoms, 36 k-points): 96 s on 16 vCPUs (AMD EPYC).", "Our DFT code, r²SCAN single point with band energies (16 atoms, 54 k-points, bands at 4 k-points): 17 s on 4 vCPUs (AMD EPYC).", "Our DFT code, r²SCAN DFPT Γ-point phonons, permittivity and Born charges with their ground state (16 atoms, 48 k-points, further k-points of its own for the field's response): 66 s on 16 vCPUs (AMD EPYC).", "pydefect, finite-size charge corrections, 138 runs: 2 to 3 s each on 4 vCPUs, summing to 5.0 min.", "Our DFT code, r²SCAN DFPT permittivity and Born charges with their ground state (16 atoms, 48 k-points, further k-points of its own for the field's response): 29 s on 16 vCPUs (AMD EPYC).", "Our DFT code, RPA@r²SCAN dielectric matrix at one q-point with its ground state (16 atoms, 2 k-points, 1,566 empty bands, 150 eV screening cutoff): 45 s on 16 vCPUs (AMD EPYC).", "Our DFT code, DD-RSH-CAM single point (16 atoms, 36 k-points): 2.4 min on 16 vCPUs (AMD EPYC).", "Its runs, timed or not, include those on the perfect crystal, and any on an element, but not those behind its hull of competing phases."]}}